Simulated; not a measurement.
{"formula": "Cd4TeSeS2", "space_group": "I-42m", "property": "self-trapping of a carrier as a small polaron", "of": {"carrier": "hole"}, "method": {"name": "r²SCAN+rVV10 supercell at one k-point, searched from several distortions in PBEsol, with the carrier's self-interaction avoided by taking its energy from an orbital of the distorted, neutral cell and its forces from a run with a twentieth of it", "program": "VASP 6.6.1, with our DFT code for the permittivities", "known_error": "In 34 cases in oxides and halides, of which only three were free holes, it agreed with measurement on whether a carrier traps itself."}, "notes": ["The values leave out spin–orbit coupling.", "The remaining notes are on the crystal's structure and ground state.", "Without spin–orbit coupling, a narrow gap in r²SCAN+rVV10 of a compound of Sb, Te, Hg or Tl can be too wide as well as too narrow.", "With spin–orbit coupling a gap in r²SCAN+rVV10 is usually too narrow, so it needn't be nearer the real one than the gap without."], "values": {"trapping_energy_eV": 0.0}, "structure": {"cell": {"a": 6.09, "c": 12.104}, "sites": [["Cd", "8i", 0.2392, 0.2392, 0.3644], ["Te", "2a", 0, 0, 0], ["Se", "2b", 0, 0, 0.5], ["S", "4d", 0, 0.5, 0.25]], "relaxed_in": "r²SCAN+rVV10", "starting_structure": "a calculated one from the Alexandria database"}, "ground_state": {"method": "r²SCAN+rVV10", "program": "our DFT code", "energy_above_hull_meV_per_atom": 24, "magnetic_order": "none"}, "notes_on_the_results": {"notes": ["The supercell has 48 atoms, and its images lie 11.4 Å apart. In that cell, at one mean-value k-point, away from Γ, VASP relaxed three starting distortions with PBEsol, in which none bound the hole, and then the likeliest of them with r²SCAN+rVV10. In r²SCAN+rVV10, at that k-point, the undistorted cell's highest filled orbital is 32% on Te, 29% on Se, 22% on S and 18% on Cd, counting only what lies within spheres about the atoms.", "No self-trapped hole was found. From the likeliest starting structure it spread too far to count as localised in both functionals, even when the forces that it exerts on the atoms were artificially increased. So the trapping energy is given as 0. A large polaron, wider than the cell, isn't ruled out.", "A starting distortion around a single atom was calculated for Te, Se and S, and for no other element. The valence-band top is mixed with Cd's 4d levels, which r²SCAN+rVV10 puts too high. That favours a free hole, so a hole that would trap itself may have been missed."]}, "run_times": {"this_property": ["Our DFT code, r²SCAN single point, 2 runs (8 atoms): 6 s (75 k-points) and 24 s (200 k-points) on 4 vCPUs.", "Our DFT code, r²SCAN single point with band energies, 2 runs (8 atoms, 75 k-points): 11 s (bands at 49 k-points) and 15 s (bands at 3 k-points) on 4 vCPUs (Intel Xeon).", "Our DFT code, r²SCAN DFPT Γ-point phonons, permittivity and Born charges with their ground state (8 atoms, 5×5×5 k-mesh, 8×8×8 k-mesh for the density and further k-points of its own for the field's response): 2.3 min on 16 vCPUs (AMD EPYC).", "pydefect, finite-size charge corrections: 3 s on 4 vCPUs (AMD EPYC)."]}}